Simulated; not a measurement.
{"conductor": "TiN (rock salt)", "space_group": "Fm-3m (225)", "shape": "a free-standing (100) film", "atoms_in_the_bare_cut's_repeat": "Ti5N5", "cover_on_the_upper_face": "Cl", "nominal_thickness_nm_at_r²SCAN's_lattice": 1.06, "series": ["The (100) films of TiN (rock salt), with Cl on the upper face", "Covers on the 1.06 nm (100) film of TiN (rock salt)"], "about": "The ballistic conductance counts the channels that are open along the current, with the atoms at rest. It's the most that this perfect periodic structure could pass, with ideal contacts, and isn't a resistivity: a real line conducts far less once it's longer than a mean free path, and roughness can scatter its surface's states most.", "method": "Plane-wave PAW DFT in VASP, in r²SCAN, PBEsol and RPBE, at 450 eV, with the datasets N, Cl and Ti_pv, about 13 Å of vacuum and no dipole correction. The structure is r²SCAN's, and in PBEsol and RPBE it's scaled evenly to that method's own bulk volume, without being relaxed again. The self-consistent run, which gives the work function, has a Gaussian smearing of 0.06 eV, and k-points that span 60 Å or more. In its fixed potential we took the bands and their slopes at 530 k-points in r²SCAN, on a mesh that is 3 times as fine near the Fermi level. Our own script then continued each level linearly across its cell of that mesh, found the chemical potential at 300 K, and averaged the number of open channels over the electrons' energies. The bulk's values are calculated likewise, along the same direction. The nominal thickness is that of a layer that holds the conductor's atoms at the bulk's mean volume for an atom. The adsorption energy is over the bare film and half of a molecule of Cl2, at 0 K and with no zero-point energy, so a negative one binds. 1 fΩ m² is 10⁻¹⁵ Ω m², and one quantum is 77.5 µS.", "structure_found_by": "It's a flat cut through the crystal. It keeps r²SCAN's bulk lattice along its plane, in the shortest repeat. PBEsol relaxed all its atoms, both as cut and from a shaken start with no symmetry. The shaken one ended no lower, to within 5 meV, so r²SCAN then relaxed the other. Longer repeats and other packings weren't searched, so it needn't be the lowest form, and a real film might reconstruct or break up. One Cl atom in each 2 of those repeats was then set on the upper face at 6 places in turn, and the whole film was shaken and relaxed in PBEsol. Those ended up to 0.00 eV apart, and r²SCAN relaxed the lowest, in any symmetry that it nearly had and that cost it no energy. Other coverages, other orders and starts beneath the face weren't tried. The cover has one atom in every 2 repeats of the bare film, or 5.6 per nm². It's perfectly ordered, so it changes the bands but scatters nothing. Its atoms lie 4.2 Å apart, in rows that are 4.2 Å apart and run at 45° to [011] and 0° to [001]. r²SCAN's relaxation has 0.1 eV of smearing, and k-points that span 40 Å or more. With those it also tried a start with parallel moments and one with mixed signs. No moment of 0.1 μB stayed that lowers the cell by 3 meV, so the final runs start with no spin.", "tests": "Our sums gave free electrons' exact conductance within 1% in one, two and three dimensions, but they can miscount at a node or a small gap, usually upwards, unless the mesh there is very fine. Several metals' bulk conductances are within about 1% of those that a second code, our DFT code, gave by another method, and CoSi's and CuAl2's within 3%. A finer mesh moved most tested bulks' by at most about 1%. In seven films, of Cu, Ru, Mo, NiAl, MoP, CoSi and NbAs, a cutoff of 600 eV, 5 Å more vacuum, denser k-points or a finer mesh for the bands moved r²SCAN's conductance by at most 1.1%, its excess energy by 0.4% and its work function by 0.03 eV (0.7%). ", "lab_check": "The conductance hasn't been checked against measurements. The work functions missed our check, on 24 clean faces of ten elements, in films of 1.5 nm or more, against Derry, Kern and Worth's recommended values (as arXiv:1902.07811 quotes them). On average r²SCAN's were 0.28 eV (5.9%) off, PBEsol's 0.20 eV (4.2%) and RPBE's 0.41 eV (8.7%), mostly too low, where our mark was 5%. Their changes between faces were 38 to 43% off, against a mark of 35%, though about 89% had the right sign.", "results": {"r²SCAN": {"ballistic_conductance_along": {"[011]": {"in_quanta_of_2e2_over_h_per_nm_of_width": 15.5, "per_area_of_the_cross_section_per_fOhm_m2": 1.13, "the_bulk's_per_fOhm_m2": 1.26, "over_the_bulk's": 0.901, "over_the_bare_film's": 0.885, "quanta_with_the_chemical_potential_shifted_by_eV": {"-0.2": 13.1, "-0.1": 13.9, "+0.1": 16.1, "+0.2": 16.5}, "conductivity_over_the_bulk's_if_all_states_had_one_lifetime": 0.788}, "[001]": {"in_quanta_of_2e2_over_h_per_nm_of_width": 13.8, "per_area_of_the_cross_section_per_fOhm_m2": 1.01, "the_bulk's_per_fOhm_m2": 1.13, "over_the_bulk's": 0.9, "over_the_bare_film's": 0.859, "quanta_with_the_chemical_potential_shifted_by_eV": {"-0.2": 12.2, "-0.1": 12.6, "+0.1": 14.3, "+0.2": 14.7}, "conductivity_over_the_bulk's_if_all_states_had_one_lifetime": 0.788}}, "density_of_states_at_the_chemical_potential_per_eV_and_atom_of_the_conductor": 0.444, "the_bulk's_density_of_states": 0.409, "mean_of_the_two_faces'_work_functions_eV": 4.23, "adsorption_energy_eV_per_atom": -2.41}, "PBEsol": {"lengths_scaled_by": 0.9933, "ballistic_conductance_along": {"[011]": {"in_quanta_of_2e2_over_h_per_nm_of_width": 15.5, "per_area_of_the_cross_section_per_fOhm_m2": 1.14, "the_bulk's_per_fOhm_m2": 1.27, "over_the_bulk's": 0.902, "over_the_bare_film's": 0.88, "quanta_with_the_chemical_potential_shifted_by_eV": {"-0.2": 13.1, "-0.1": 13.8, "+0.1": 16.2, "+0.2": 16.7}, "conductivity_over_the_bulk's_if_all_states_had_one_lifetime": 0.78}, "[001]": {"in_quanta_of_2e2_over_h_per_nm_of_width": 13.9, "per_area_of_the_cross_section_per_fOhm_m2": 1.03, "the_bulk's_per_fOhm_m2": 1.13, "over_the_bulk's": 0.905, "over_the_bare_film's": 0.858, "quanta_with_the_chemical_potential_shifted_by_eV": {"-0.2": 12.2, "-0.1": 12.6, "+0.1": 14.4, "+0.2": 14.8}, "conductivity_over_the_bulk's_if_all_states_had_one_lifetime": 0.78}}, "density_of_states_at_the_chemical_potential_per_eV_and_atom_of_the_conductor": 0.46, "the_bulk's_density_of_states": 0.404, "mean_of_the_two_faces'_work_functions_eV": 4.28, "adsorption_energy_eV_per_atom": -1.99}, "RPBE": {"lengths_scaled_by": 1.0095, "ballistic_conductance_along": {"[011]": {"in_quanta_of_2e2_over_h_per_nm_of_width": 15.3, "per_area_of_the_cross_section_per_fOhm_m2": 1.11, "the_bulk's_per_fOhm_m2": 1.23, "over_the_bulk's": 0.902, "over_the_bare_film's": 0.88, "quanta_with_the_chemical_potential_shifted_by_eV": {"-0.2": 12.8, "-0.1": 13.6, "+0.1": 16.0, "+0.2": 16.6}, "conductivity_over_the_bulk's_if_all_states_had_one_lifetime": 0.785}, "[001]": {"in_quanta_of_2e2_over_h_per_nm_of_width": 13.7, "per_area_of_the_cross_section_per_fOhm_m2": 0.993, "the_bulk's_per_fOhm_m2": 1.1, "over_the_bulk's": 0.904, "over_the_bare_film's": 0.856, "quanta_with_the_chemical_potential_shifted_by_eV": {"-0.2": 12.0, "-0.1": 12.4, "+0.1": 14.2, "+0.2": 14.7}, "conductivity_over_the_bulk's_if_all_states_had_one_lifetime": 0.785}}, "density_of_states_at_the_chemical_potential_per_eV_and_atom_of_the_conductor": 0.487, "the_bulk's_density_of_states": 0.44, "mean_of_the_two_faces'_work_functions_eV": 4.17, "adsorption_energy_eV_per_atom": -1.88}}, "agreement_on_the_conductance_per_area": {"[011]": {"range_across_methods_as_percent_of_their_mean": 3, "it_is": "below the bulk's in every method"}, "[001]": {"range_across_methods_as_percent_of_their_mean": 3, "it_is": "below the bulk's in every method"}}, "inside_the_film": {"about": "In r²SCAN. The shares of the conductance along [011] weigh each state by its projections on the atoms' spheres, which favour d orbitals.", "layers": 5, "spacings_of_the_top_layers_in_the_bulk_and_here_A": [[2.117, 2.123], [2.117, 2.14], [2.117, 2.125]], "the_cover": {"atoms_per_nm2": 5.6, "height_over_the_conductor's_highest_atom_A": 2.25, "bonds_within_1.25_times_its_shortest_A": {"Ti": [2.25]}, "percent_of_the_conductance": 0.4}, "percent_of_the_conductance_by_layer_from_the_top": [["Ti2N2", 16.1], ["Ti2N2", 19.3], ["Ti2N2", 20.6], ["Ti2N2", 23.2], ["Ti2N2", 20.4]]}, "structure_in_r²SCAN": {"repeat_A": [[2.9943, 2.9943, 0.0], [-2.9943, 2.9943, 0.0]], "currents'_directions": {"[011]": [1.0, 0.0, 0.0], "[001]": [0.707, 0.707, 0.0]}, "atoms_A": [["N", 1.505, 1.538, 7.427], ["Ti", 0.007, 0.041, 7.59], ["N", 0.007, 0.041, 9.582], ["Ti", 1.505, 1.538, 9.603], ["N", 1.505, 1.538, 11.729], ["Ti", 0.007, 0.041, 11.691], ["N", 0.007, 0.041, 13.874], ["Ti", 1.505, 1.538, 13.866], ["N", 1.505, 1.538, 15.951], ["Ti", 0.007, 0.041, 16.182], ["N", 1.505, 4.533, 7.427], ["Ti", 0.007, 3.036, 7.584], ["N", 0.007, 3.036, 9.61], ["Ti", 1.505, 4.533, 9.603], ["N", 1.505, 4.533, 11.729], ["Ti", 0.007, 3.036, 11.748], ["N", 0.007, 3.036, 13.854], ["Ti", 1.505, 4.533, 13.866], ["N", 1.505, 4.533, 15.951], ["Ti", 0.007, 3.036, 15.867], ["Cl", 0.007, 0.041, 18.428]]}, "run_times": ["r²SCAN relaxation of a bulk crystal, in VASP, 2 runs (2 atoms): 19 to 41 s each on 16 vCPUs (AMD EPYC).", "r²SCAN bands of a bulk crystal, in VASP (2 atoms): 343 s on 16 vCPUs (Intel Xeon).", "PBEsol relaxation of a bulk crystal, in VASP, 2 runs (2 atoms): 12 to 13 s each on 16 vCPUs (AMD EPYC, Intel Xeon).", "PBEsol bands of a bulk crystal, in VASP (2 atoms): 87 s on 16 vCPUs (Intel Xeon).", "RPBE relaxation of a bulk crystal, in VASP, 2 runs (2 atoms): 11 to 15 s each on 16 vCPUs (AMD EPYC, Intel Xeon).", "RPBE bands of a bulk crystal, in VASP (2 atoms): 105 s on 16 vCPUs (Intel Xeon).", "PBEsol relaxation of a film, in VASP, 9 runs (10 to 21 atoms): 109 to 3,527 s each on 16 vCPUs (AMD EPYC, Intel Xeon).", "r²SCAN relaxation of a film, in VASP, 2 runs (10 to 21 atoms): 548 to 997 s each on 16 vCPUs (AMD EPYC, Intel Xeon).", "r²SCAN single point of a film, in VASP, 5 runs (10 to 21 atoms): 178 to 1,528 s each on 16 vCPUs (Intel Xeon).", "r²SCAN bands of a film, in VASP, 2 runs (10 to 21 atoms): 3,534 to 6,966 s each on 16 vCPUs (AMD EPYC).", "r²SCAN single point of a bulk crystal, in VASP (2 atoms): 57 s on 16 vCPUs (Intel Xeon).", "PBEsol bands of a film, in VASP, 2 runs (10 to 21 atoms): 873 to 3,223 s each on 16 vCPUs (AMD EPYC).", "PBEsol single point of a bulk crystal, in VASP (2 atoms): 21 s on 16 vCPUs (Intel Xeon).", "RPBE bands of a film, in VASP, 2 runs (10 to 21 atoms): 1,130 to 3,616 s each on 16 vCPUs (AMD EPYC).", "RPBE single point of a bulk crystal, in VASP (2 atoms): 18 s on 16 vCPUs (Intel Xeon).", "PBEsol relaxation of a film, in VASP, which ended unfinished, 2 runs (21 atoms): 3,007 to 3,302 s each on 16 vCPUs (Intel Xeon).", "r²SCAN relaxation of a molecule, in VASP, 2 runs (2 atoms): 20 to 36 s each on 16 vCPUs (Intel Xeon).", "r²SCAN single point of a molecule, in VASP (2 atoms): 18 s on 16 vCPUs (AMD EPYC).", "PBEsol single point of a film, in VASP (10 atoms): 108 s on 16 vCPUs (Intel Xeon).", "PBEsol relaxation of a molecule, in VASP, 2 runs (2 atoms): 10 to 11 s each on 16 vCPUs (Intel Xeon).", "PBEsol single point of a molecule, in VASP (2 atoms): 6 s on 16 vCPUs (Intel Xeon).", "RPBE single point of a film, in VASP (10 atoms): 168 s on 16 vCPUs (Intel Xeon).", "RPBE relaxation of a molecule, in VASP, 2 runs (2 atoms): 8 to 14 s each on 16 vCPUs (AMD EPYC).", "RPBE single point of a molecule, in VASP (2 atoms): 9 s on 16 vCPUs (AMD EPYC)."]}